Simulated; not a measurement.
{"formula": "Sc4Ru2PtSn", "space_group": "R-3m", "property": "plasma frequency and Fermi velocity", "method": {"name": "r²SCAN", "program": "The DFT code and BoltzTraP2 26.3.1", "known_error": "In our tests on 28 metals, its plasma frequencies missed the measured ones by 13% in the median and were mostly too high, most of all in the magnets Fe and FeSn, at 1.7 and 2.6 times the measured."}, "notes": ["BoltzTraP2 interpolated the bands from 144 irreducible k-points. The sums over the Fermi surface are at 300 K, without spin–orbit coupling. The plasma frequency is Drude's, unscreened. All electrons are taken to have one mean free path λ, which isn't calculated. Correlations that make electrons heavier are left out."], "values": {"plasma_frequency_eV": 3.55, "rms_fermi_velocity_1e5_m_per_s": 4.75, "resistivity_times_mean_free_path_1e-16_ohm_m2": 19.6, "lowest_plasma_frequency_eV": 3.51, "highest_plasma_frequency_eV": 3.57, "resistivity_times_mean_free_path_along_best_axis_1e-16_ohm_m2": 19.6, "resistivity_times_mean_free_path_along_worst_axis_1e-16_ohm_m2": 19.7}, "structure": {"cell": {"a": 4.651, "c": 22.965}, "sites": [["Sc", "6c", 0, 0, 0.1194], ["Sc", "6c", 0, 0, 0.3709], ["Ru", "6c", 0, 0, 0.2495], ["Pt", "3a", 0, 0, 0], ["Sn", "3b", 0, 0, 0.5]], "relaxed_in": "r²SCAN", "starting_structure": "a calculated one from the Alexandria database"}, "ground_state": {"method": "r²SCAN", "program": "dft", "energy_above_hull_meV_per_atom": 76, "magnetic_order": "none"}, "notes_on_the_results": {"notes": ["The plasma frequency is 3.57 eV in the ab plane and 3.51 along c, with a root mean square of 3.55. On their own k-mesh, these sums have 0.38 states per eV and atom at the Fermi level.", "The resistivity times λ is 19.7 × 10⁻¹⁶ Ω m² in the ab plane and 19.6 along c, with a harmonic mean of 19.6."]}, "run_times": {"this_property": ["r²SCAN single point with band energies, 2 runs (8 atoms, 338 k-points): 13 s (bands at 144 k-points) and 16 s (bands at 58 k-points) on 4 vCPUs (AMD EPYC).", "r²SCAN single point with band energies (8 atoms, 338 k-points, bands at 320 k-points): 14 s on 16 vCPUs (Intel Xeon).", "BoltzTraP2, band interpolation and Boltzmann transport, 2 runs (8 atoms, 4 bands): 4 s (58 irreducible k-points) and 4 s (144 irreducible k-points) on 4 vCPUs (Intel Xeon).", "Together these used 6.2 vCPU-minutes."]}}